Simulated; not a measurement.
{"formula": "Gd3Pt", "space_group": "Pnma", "property": "magnetic ground state among collinear orders", "method": {"name": "r²SCAN", "program": "dft", "known_error": "On compounds whose moments are Gd's in our tests, it told rightly whether a magnet has a net moment or is an antiferromagnet in 74 of 88, and gave a net moment to 14 of the 68 antiferromagnets. Its competing phases and elements may have used any of our builds. Put on one zero, their energies agreed within 0.13 meV per atom in nine of ten, but about one magnetic run in fifty ended in another state."}, "notes": ["The moments are spins alone, and a site's is that within a sphere whose radius is about 0.4 of its atom's shortest bond.", "A label such as Gd1 counts that element's sites, in the structure's order.", "The values with spin–orbit coupling rest on a further run, with no atom moved and the spins started along c. All the others leave it out.", "The polarisation is averaged over about 0.1 eV.", "r²SCAN can choose the wrong magnetic order in a metal."], "caution": "Some of these results are doubtful; see the notes after them.", "values": {"magnetic_order": "ferromagnetic", "kind_of_order_is_decided_in_this_method": false, "net_moment_μB_per_formula_unit": 23.81, "magnetisation_T": 2.4, "site_moments_μB": {"Gd1": 7.28, "Gd2": 7.28}, "spin_polarisation_at_fermi_level_percent": 20, "with_spin_orbit": {"sizes_of_spin_moments_μB": {"Gd": 7.24}, "net_spin_moment_μB_per_formula_unit": 23.59}, "without_it_on_the_same_k_points": {"sizes_of_spin_moments_μB": {"Gd": 7.27}, "net_spin_moment_μB_per_formula_unit": 23.73}, "list_of_orders": [{"order": "parallel spins", "energy_meV_per_magnetic_atom": 0}, {"order": "spins opposed in none of the Gd2–Gd2 pairs at 3.59 Å, none at 3.62 Å and half of the Gd1–Gd2 pairs at 3.69 Å", "energy_meV_per_magnetic_atom": 13.4}, {"order": "spins opposed in all of the Gd2–Gd2 pairs at 3.59 Å, none at 3.62 Å and half of the Gd1–Gd2 pairs at 3.69 Å", "energy_meV_per_magnetic_atom": 18.3}]}, "structure": {"cell": {"a": 7.165, "b": 10.003, "c": 6.454}, "sites": [["Gd", "4c", 0.0397, 0.25, 0.157], ["Gd", "8d", 0.1798, 0.0642, 0.6665], ["Pt", "4c", 0.3828, 0.25, 0.927]], "relaxed_in": "r²SCAN", "starting_structure": "a calculated one from the Materials Project"}, "ground_state": {"method": "r²SCAN", "program": "dft", "energy_above_hull_meV_per_atom": 19}, "notes_on_the_results": {"notes": ["By their coarse meshes of k-points, the list's energies can be several meV off.", "The magnetic order is undecided, since the lowest states are too close to rank with confidence. One of them has opposed spins and no net moment, and the values are for another.", "This is the lowest state found from 12 collinear starts. The list's distances and energies, per Gd, are from rougher runs with fewer k-points, on the structure relaxed from parallel spins. With the two compared states relaxed and with the full k-points, the best other state lies 2.1 meV per Gd higher. The list leaves out further states, from +23 up.", "The best other state, which lay at +13.4 meV per Gd in the rougher runs, has relaxed into a structure that differs from the ground state's by a strain of up to 0.7% and shifts of up to 0.12 Å. A start with parallel spins that is relaxed from there reaches no clearly lower form."]}}